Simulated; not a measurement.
{"formula": "MgPt6Sb", "space_group": "P4/mmm", "property": "Mössbauer parameters", "of": {"nucleus": "121Sb"}, "method": {"name": "r²SCAN", "program": "dft", "known_error": "In our tests its isomer shifts missed 16 measured ones by 0.5 mm/s on average, and its quadrupole couplings missed 83 measured ones of various elements, three of them Sb's, by 10% in the median."}, "notes": ["The parameters are for atoms at rest. Velocities are for the γ ray of 37.13 keV. The coupling is eQVzz, for the ground level's tabulated quadrupole moment Q of −543 mb (Stone, IAEA, INDC(NDS)-0833, 2021).", "The isomer shift is against InSb, from the density at the nucleus by a straight line that is fitted to the measured shifts of 16 sites. In our tests that line put InSb itself at +0.47 mm/s, and not at zero. How well it ranks similar crystals hasn't been tested.", "Spin–orbit coupling is left out, which can move the gradients at and beside Pt and Sb. In our tests it moved some heavy elements' by next to nothing, and Bi's in Bi₂Se₃ by over half."], "structure": {"cell": {"a": 3.974, "c": 8.018}, "sites": [["Mg", "1a", 0, 0, 0], ["Pt", "1c", 0.5, 0.5, 0], ["Pt", "1d", 0.5, 0.5, 0.5], ["Pt", "4i", 0, 0.5, 0.2426], ["Sb", "1b", 0, 0, 0.5]], "relaxed_in": "r²SCAN", "starting_structure": "a calculated one from the Alexandria database"}, "values": {"sites": {"Sb": {"isomer_shift_mm_per_s": 0.17, "quadrupole_coupling_mm_per_s": -1.22, "Vzz_1e21_V_per_m2": 2.79, "asymmetry": 0, "Vzz_axis": "along c"}}}, "ground_state": {"method": "r²SCAN", "program": "dft", "energy_above_hull_meV_per_atom": 28, "magnetic_order": "none"}, "notes_on_the_results": {"notes": ["By Löwdin's projections, Sb's valence shell holds 1.71 s and 3.09 p electrons, of which the p orbital along the axis of Vzz holds 1.03 electrons, and the two across it 1.03 each on average. These counts move charge from anions to cations, so they compare only between sites with like neighbours, and to about 0.03 electron. In our tests an imbalance of under 0.2 electron followed the gradient poorly. In a few test crystals an s electron was worth about −19 mm/s of shift, and a p electron +1."]}, "run_times": {"this_property": ["r²SCAN single point with electric field gradients (8 atoms, 3,150 k-points): 25 s on 16 vCPUs (Intel Xeon).", "r²SCAN single point with electric field gradients (8 atoms, 1,440 k-points): 46 s on 4 vCPUs (Intel Xeon).", "r²SCAN single point (8 atoms, 648 k-points): 33 s on 4 vCPUs (Intel Xeon).", "Together these used 12 vCPU-minutes."]}}